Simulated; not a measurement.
{"formula": "SiH3I", "space_group": "P2_1/c", "property": "orbital make-up of the electronic states", "method": {"name": "r²SCAN+rVV10, with Löwdin's projections of the states", "program": "our DFT code", "known_error": "In our tests on 61 crystals, our DFT code and VASP agreed within 0.05 eV on a centre and 1 point on a share nine times in ten, but another choice of orbitals often changes a share by 10 to 60% of itself, and typically moves a centre by 0.1 eV, or by 0.3 for an early metal's d and 0.7 for a metal's p."}, "notes": ["Our DFT code projects the states on free atoms' orbitals, made orthogonal by Löwdin's method, and our own script averages over energy, so counts and shares are approximate.", "A shell's centre is the mean energy of the middle 80% of its filled states, over all its element's atoms, and its marks are the means around their 10% and 90% points. Its count includes its share of the bonds, so a formally empty shell has one too.", "Energies are from the valence-band top, and states are counted down to −12 eV, or −17 for Si 3p and I 5p. A shell may have gaps between its marks, so its centre is a mean and needn't be a level. Weight in a distant band can pull a mark far out, and the centre too.", "The shares of the highest filled and the lowest empty state are means over any states that are degenerate with them. Those within 0.3 eV can differ, since a flatter band nearby can outweigh that state.", "The rest of the states lies in shells that aren't named, such as most elements' outer s, or in no orbital, as between the atoms.", "These states are calculated without spin–orbit coupling, which would split I 5p.", "The remaining notes are on the crystal's structure and ground state.", "In a crystal of molecules, the gap in r²SCAN+rVV10 was typically 35 to 45% narrower than by G₀W₀ in our tests.", "With spin–orbit coupling a gap in r²SCAN+rVV10 is usually too narrow, so it needn't be nearer the real one than the gap without."], "structure": {"cell": {"a": 4.474, "b": 8.256, "c": 10.521, "beta": 102.49}, "sites": [["Si", "4e", 0.0598, 0.0721, 0.2932], ["H", "4e", 0.0869, 0.0375, 0.6275], ["H", "4e", 0.1669, 0.6673, 0.3003], ["H", "4e", 0.2785, 0.5138, 0.7301], ["I", "4e", 0.3659, 0.2292, 0.9435]], "relaxed_in": "r²SCAN+rVV10", "starting_structure": "a measured one from the Crystallography Open Database"}, "values": {"filled_shells": {"Si 3p": {"electrons_per_atom": 2.4, "centre_eV": -2.89, "lower_mark_eV": null, "upper_mark_eV": -2.0}, "H 1s": {"electrons_per_atom": 1.1, "centre_eV": -3.71, "lower_mark_eV": -7.5, "upper_mark_eV": -1.4}, "I 5p": {"electrons_per_atom": 5.2, "centre_eV": -0.97, "lower_mark_eV": -3.0, "upper_mark_eV": -0.1}}, "shares_within_0.3_eV_of_the_valence_band_top_percent": {"I 5p": 90, "H 1s": 7, "Si 3p": 2, "the rest": 1}, "shares_within_0.3_eV_of_the_conduction_band_bottom_percent": {"Si 3p": 50, "I 5p": 22, "H 1s": 4, "the rest": 24}, "shares_of_the_highest_filled_state_percent": {"I 5p": 87, "H 1s": 9, "Si 3p": 2, "the rest": 2}, "shares_of_the_lowest_empty_state_percent": {"Si 3p": 53, "I 5p": 20, "H 1s": 5, "the rest": 22}}, "ground_state": {"method": "r²SCAN+rVV10", "program": "our DFT code", "energy_above_hull_meV_per_atom": 0, "magnetic_order": "none"}, "notes_on_the_results": {"notes": ["Part of Si 3p lies far down, among the s bands, which pull its lower mark down to −5.7 eV, so that isn't given as a value."]}, "run_times": {"this_property": ["Our DFT code, r²SCAN+rVV10 single point with density of states (20 atoms, 54 k-points, 546-point k-mesh for the density of states): 32 s on 16 vCPUs (AMD EPYC)."]}}